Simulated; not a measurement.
{"formula": "Ba2Pd6GaSi", "space_group": "C2/m", "property": "plasma frequency and Fermi velocity", "method": {"name": "r²SCAN", "program": "The DFT code and BoltzTraP2 26.3.1", "known_error": "In our tests on 28 metals, its plasma frequencies missed the measured ones by 13% in the median and were mostly too high, most of all in the magnets Fe and FeSn, at 1.7 and 2.6 times the measured."}, "notes": ["BoltzTraP2 interpolated the bands from 2114 irreducible k-points. The sums over the Fermi surface are at 300 K, without spin–orbit coupling. The plasma frequency is Drude's, unscreened. All electrons are taken to have one mean free path λ, which isn't calculated. Correlations that make electrons heavier are left out."], "values": {"plasma_frequency_eV": 2.99, "rms_fermi_velocity_1e5_m_per_s": 4.39, "resistivity_times_mean_free_path_1e-16_ohm_m2": 27.4, "lowest_plasma_frequency_eV": 2.67, "highest_plasma_frequency_eV": 3.28, "resistivity_times_mean_free_path_along_best_axis_1e-16_ohm_m2": 22.8, "resistivity_times_mean_free_path_along_worst_axis_1e-16_ohm_m2": 32.1}, "structure": {"cell": {"a": 11.976, "b": 5.813, "c": 7.878, "beta": 128.65}, "sites": [["Ba", "4i", 0.2601, 0, 0.8148], ["Pd", "4i", 0.251, 0, 0.3618], ["Pd", "8j", 0.0326, 0.242, 0.2985], ["Ga", "2a", 0, 0, 0], ["Si", "2d", 0, 0.5, 0.5]], "relaxed_in": "r²SCAN", "starting_structure": "a calculated one from the Alexandria database"}, "ground_state": {"method": "r²SCAN", "program": "dft", "energy_above_hull_meV_per_atom": 23, "magnetic_order": "none"}, "notes_on_the_results": {"notes": ["The plasma frequency is 3.28 eV at 2° from a, 2.99 along b and 2.67 at 2° from the normal to the ab plane, with a root mean square of 2.99. On their own k-mesh, these sums have 0.38 states per eV and atom at the Fermi level.", "The resistivity times λ is 22.8 × 10⁻¹⁶ Ω m² at 6° from a, 29.2 along b and 32.1 at 6° from the normal to the ab plane, with a harmonic mean of 27.4."]}, "run_times": {"this_property": ["r²SCAN single point with band energies, 8 runs (10 atoms, 240 k-points): from 13 s (bands at 95 k-points) to 36 s (bands at 1,057 k-points) on 16 vCPUs (AMD EPYC), summing to 3.5 min.", "BoltzTraP2, band interpolation and Boltzmann transport, 4 runs (10 atoms, 4 bands): from 3 s (95 irreducible k-points) to 17 s (2,114 irreducible k-points) on 4 vCPUs (Intel Xeon), summing to 29 s.", "Together these used 58 vCPU-minutes."]}}